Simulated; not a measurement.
{"formula": "Y2Rh3Pt", "space_group": "R-3m", "property": "surface energy and work function", "of": {"face": "(1 0 -1 1)", "terminations": ["half a plane of Y, with Rh at 0.54 Å beneath it as cut", "half a plane of Y, with Rh2Pt at 1.63 Å beneath it as cut"]}, "method": {"name": "r²SCAN on a slab", "program": "dft", "known_error": "In our r²SCAN tests, work functions were 0.2 eV too low on average and up to 0.7 (37 faces of 16 crystals), and five elements' mean surface energies within 21% of measurement; compounds' are untested."}, "notes": ["The surface stress is rough: in our test on one face of a metal, it went from 0.8 to 1.9 N/m with the mesh and the thickness.", "The cut leaves half of one plane on each side, and a face that ends in a whole plane can have very different values.", "The cut breaks 26.4 Y–Rh (3.12 to 3.14 Å), 10.2 Y–Pt (3.12 Å), 8.1 Rh–Rh (2.66 Å), 8.1 Y–Y (3.25 to 3.27 Å) and 4.1 Rh–Pt (2.67 Å) bonds per nm², for the two new faces together.", "The slab's two sides differ, so its energy and stress are their means, and any pair of numbers is in the order of the terminations.", "The slab is bare and stoichiometric. A learned potential (PET-OMat) chose its cut and starting positions, from which r²SCAN relaxed it, with its middle held. A reconstruction may have been missed, and no other thickness was tried.", "The values leave out spin–orbit coupling."], "values": {"mean_surface_energy_J_per_m2": 1.84, "work_function_eV": [3.62, 2.92], "mean_tensile_surface_stress_averaged_over_directions_N_per_m": 1.9, "outer_atoms_move_out_from_slab_middle_A": [{"Y": -0.22}, {"Y": -0.3}]}, "structure": {"cell": {"a": 5.322, "c": 13.072}, "sites": [["Y", "6c", 0, 0, 0.3758], ["Rh", "9d", 0.5, 0, 0.5], ["Pt", "3a", 0, 0, 0]], "relaxed_in": "r²SCAN", "starting_structure": "a calculated one from the Alexandria database", "slab": {"atoms": 48, "thickness_A": 17.4, "surface_cell": {"a": 5.32, "b": 9.24, "gamma": 90.0}}}, "ground_state": {"method": "r²SCAN", "program": "dft", "energy_above_hull_meV_per_atom": 0, "magnetic_order": "none"}, "notes_on_the_results": {"notes": ["Another cut of this face gives 1.94 J/m², as the mean of its two sides.", "Another cut of this face gives 1.88 J/m²."]}, "run_times": {"this_property": ["The learned potential PET-OMat, first guess at the structure, which DFT may not use (6 atoms): 9 s on 4 vCPUs (AMD EPYC).", "The learned potential PET-OMat, screening and relaxations of candidate slabs, 4 runs (at most 112 atoms): from 34 s (1 face) to 2.4 min (12 faces) on 16 vCPUs, summing to 4.3 min.", "r²SCAN relaxation in a fixed cell, 8 runs (cell with vacuum): from 21 s (24 atoms, 49 k-points, 4 steps) to 3.3 min (48 atoms, 28 k-points, 5 steps) on 16 vCPUs (Intel Xeon), summing to 13 min.", "r²SCAN single point, 11 runs: from 43 s (12 atoms, 990 k-points) to 3.2 min (24 atoms, 121 k-points, cell with vacuum) on 16 vCPUs (Intel Xeon), summing to 18 min.", "r²SCAN single point, 3 runs (6 atoms): from 37 s (1,815 k-points) to 78 s (2,178 k-points) on 4 vCPUs (Intel Xeon), summing to 3.0 min.", "Together these used 9.6 vCPU-hours.", "These runs were for 8 cuts of its faces together."]}}